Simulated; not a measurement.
{"material": "Si/Si₀.₀₃₁₂₅Ge₀.₉₆₈₇₅ on Ge(110)", "family": "junctions of silicon, germanium and tin", "design": {"substrate": "Ge", "face": "110", "first": "Si", "second": "Si0.03125Ge0.96875"}, "junction": "Si/Si₀.₀₃₁₂₅Ge₀.₉₆₈₇₅ on Ge(110)", "substrate": "Ge", "face": "110", "method": "VASP. Each layer is strained to the substrate's lattice and relaxed in r²SCAN+rVV10. Its band edges are HSE06's, plus the shift that spin–orbit coupling gives the valence edge in r²SCAN. A superlattice of the two, relaxed in r²SCAN, lines them up. An alloy's conduction edge is the centre of its lowest unfolded valley. Its valence edge comes from the centre of its cell's three top levels, split again by the standard three-band formula, with its parents' calculated splitting under this strain and the cell's own strength of spin–orbit coupling.", "check_against_measurements": {"summary": "Against 19 measured junctions on (001), the barrier for holes missed by 0.10 eV on average, which passed narrowly. Most were measured by only one laboratory each, 17 have pure silicon as one side, and only three differ in tin, by up to 10%. The four barriers for electrons all join silicon to alloys with at most 35% germanium, so those in germanium-rich or tin alloys are unchecked, as are junctions of germanium with its tin alloys, the (110) face and the gaps.", "properties": {"barrier for holes": {"bar": "met", "least_change_taken_as_resolved": "0.2 eV"}, "barrier for electrons": {"bar": "missed, with only four measured junctions against the six needed, though those were 0.05 eV off on average", "least_change_taken_as_resolved": "0.2 eV"}}}, "limits": "The atoms are at rest and the interfaces abrupt. Each layer is taken as coherent and uniform, whether or not it could be grown so. This method's gaps are mostly too small, by up to about 0.3 eV in cubic III–V compounds, 0.5 in cubic II–VI ones and 0.9 in ZnO, so it can close a narrow gap that is really open. Against the centre of the top levels in cells of 256 atoms, in r²SCAN without spin–orbit coupling, an alloy's valence edge was mostly within 0.04 eV, but up to 0.12 too low in alloys of very unlike anions, whose highest, partly localised level lay up to 0.18 above it. The small cell also mixes the valleys, so the conduction edge can lie 0.3 eV above the cell's lowest level, and is then uncertain by about 0.1.", "definition": "A barrier is the step in energy that a carrier meets in passing from the first layer into the second, as the mean of the superlattice's two interfaces. For electrons it is the second layer's conduction edge less the first's, and for holes the first layer's valence edge less the second's.", "barriers_eV": {"HSE06": {"electrons": 0.432, "holes": -0.466}, "HSE06 with spin–orbit coupling": {"electrons": 0.432, "holes": -0.553}}, "alignment_as_calculated": "of type II, with electrons in the first layer and holes in the second, whose edges lie 0.29 eV apart", "first_layer": {"material": "Si", "cell": "four atoms", "unstrained_a_by_Vegards_law_A": 5.432, "mean_strain_in_plane_percent": 4.01, "strain_along_growth_axis_percent": -1.6, "mean_tensile_stress_in_plane_GPa": 8.1, "mean_bond_lengths_A": {"Si–Si": 2.403}, "band_gap_eV": {"HSE06": 0.846, "HSE06 with spin–orbit coupling": 0.845}, "HSE06_valleys_above_conduction_edge_eV": {"X": [0.17, 0.17, 0.0], "Δ": [0.0, 0.0, 0.06], "L": [0.55, 0.55, 1.02, 1.02], "Γ": [1.68]}, "r2SCAN_splitting_of_top_two_valence_bands_eV": 0.452, "structure_before_relaxing": {"cell_A": [[3.995, 0.0, 0.0], [0.0, 5.65, 0.0], [0.0, 0.0, 3.751]], "symbols": ["Si", "Si", "Si", "Si"], "positions_A": [[0.0, 0.0, 0.938], [0.0, 1.412, 2.814], [1.998, 2.825, 2.814], [1.998, 4.238, 0.938]]}, "structure_after_relaxing": {"cell_A": [[3.995, 0.0, 0.0], [0.0, 5.65, 0.0], [0.0, 0.0, 3.78]], "symbols": ["Si", "Si", "Si", "Si"], "positions_A": [[0.0, -0.016, 0.945], [-0.0, 1.428, 2.835], [1.998, 2.809, 2.835], [1.998, 4.253, 0.945]]}}, "second_layer": {"material": "Si0.03125Ge0.96875", "cell": "one special quasirandom structure of 32 atoms", "unstrained_a_by_Vegards_law_A": 5.643, "mean_strain_in_plane_percent": 0.12, "strain_along_growth_axis_percent": -0.03, "mean_tensile_stress_in_plane_GPa": 0.3, "mean_bond_lengths_A": {"Ge–Ge": 2.448, "Si–Ge": 2.41}, "band_gap_eV": {"HSE06": 0.812, "HSE06 with spin–orbit coupling": 0.724}, "HSE06_valleys_above_conduction_edge_eV": {"L": [0.0, 0.0, 0.02, 0.02], "Γ": [0.15], "Δ": [0.22, 0.22, 0.22], "X": [0.4, 0.4, 0.39]}, "splitting_of_top_two_valence_bands_from_its_parents_under_this_strain_eV": 0.01, "small_cells_own_highest_level_above_the_valence_edge_eV": -0.0, "structure_before_relaxing": {"cell_A": [[7.99, 0.0, 0.0], [0.0, 11.3, 0.0], [0.0, 0.0, 7.974]], "symbols": ["Si", "Ge", "Ge", "Ge", "Ge", "Ge", "Ge", "Ge", "Ge", "Ge", "Ge", "Ge", "Ge", "Ge", "Ge", "Ge", "Ge", "Ge", "Ge", "Ge", "Ge", "Ge", "Ge", "Ge", "Ge", "Ge", "Ge", "Ge", "Ge", "Ge", "Ge", "Ge"], "positions_A": [[0.0, 0.0, 0.997], [0.0, 1.412, 2.99], [1.998, 2.825, 2.99], [1.998, 4.238, 0.997], [0.0, 0.0, 4.984], [0.0, 1.412, 6.978], [1.998, 2.825, 6.978], [1.998, 4.238, 4.984], [0.0, 5.65, 0.997], [0.0, 7.062, 2.99], [1.998, 8.475, 2.99], [1.998, 9.888, 0.997], [0.0, 5.65, 4.984], [0.0, 7.062, 6.978], [1.998, 8.475, 6.978], [1.998, 9.888, 4.984], [3.995, 0.0, 0.997], [3.995, 1.412, 2.99], [5.993, 2.825, 2.99], [5.993, 4.238, 0.997], [3.995, 0.0, 4.984], [3.995, 1.412, 6.978], [5.993, 2.825, 6.978], [5.993, 4.238, 4.984], [3.995, 5.65, 0.997], [3.995, 7.062, 2.99], [5.993, 8.475, 2.99], [5.993, 9.888, 0.997], [3.995, 5.65, 4.984], [3.995, 7.062, 6.978], [5.993, 8.475, 6.978], [5.993, 9.888, 4.984]]}, "structure_after_relaxing": {"cell_A": [[7.99, 0.0, 0.0], [0.0, 11.3, 0.0], [0.0, 0.0, 7.978]], "symbols": ["Si", "Ge", "Ge", "Ge", "Ge", "Ge", "Ge", "Ge", "Ge", "Ge", "Ge", "Ge", "Ge", "Ge", "Ge", "Ge", "Ge", "Ge", "Ge", "Ge", "Ge", "Ge", "Ge", "Ge", "Ge", "Ge", "Ge", "Ge", "Ge", "Ge", "Ge", "Ge"], "positions_A": [[-0.0, -0.001, 0.997], [0.0, 1.39, 2.965], [1.993, 2.818, 2.988], [1.998, 4.238, 0.997], [0.0, -0.001, 4.986], [-0.0, 1.39, 7.008], [1.993, 2.818, 6.985], [1.993, 4.231, 4.986], [0.0, 5.649, 0.997], [0.0, 7.063, 2.992], [1.993, 8.481, 2.988], [1.971, 9.91, 0.997], [0.0, 5.649, 4.986], [0.0, 7.063, 6.981], [1.993, 8.481, 6.985], [1.997, 9.888, 4.986], [3.995, -0.0, 0.997], [3.995, 1.414, 2.991], [5.997, 2.818, 2.988], [5.993, 4.238, 0.997], [3.995, -0.0, 4.986], [3.995, 1.414, 6.981], [5.997, 2.818, 6.985], [5.998, 4.231, 4.986], [3.995, 5.65, 0.997], [3.995, 7.07, 2.987], [5.997, 8.481, 2.988], [6.02, 9.91, 0.997], [3.995, 5.649, 4.986], [3.995, 7.07, 6.985], [5.997, 8.481, 6.985], [5.993, 9.888, 4.986]]}}, "superlattice_before_relaxing": {"cell_A": [[7.99, 0.0, 0.0], [0.0, 11.3, 0.0], [0.0, 0.0, 31.074]], "symbols": ["Si", "Si", "Si", "Si", "Si", "Si", "Si", "Si", "Si", "Si", "Si", "Si", "Si", "Si", "Si", "Si", "Si", "Si", "Si", "Si", "Si", "Si", "Si", "Si", "Si", "Si", "Si", "Si", "Si", "Si", "Si", "Si", "Si", "Si", "Si", "Si", "Si", "Si", "Si", "Si", "Si", "Si", "Si", "Si", "Si", "Si", "Si", "Si", "Si", "Si", "Si", "Si", "Si", "Si", "Si", "Si", "Si", "Si", "Si", "Si", "Si", "Si", "Si", "Si", "Si", "Ge", "Ge", "Ge", "Ge", "Ge", "Ge", "Ge", "Ge", "Ge", "Ge", "Ge", "Ge", "Ge", "Ge", "Ge", "Ge", "Ge", "Ge", "Ge", "Ge", "Ge", "Ge", "Ge", "Ge", "Ge", "Ge", "Ge", "Ge", "Ge", "Ge", "Ge", "Si", "Ge", "Ge", "Ge", "Ge", "Ge", "Ge", "Ge", "Ge", "Ge", "Ge", "Ge", "Ge", "Ge", "Ge", "Ge", "Ge", "Ge", "Ge", "Ge", "Ge", "Ge", "Ge", "Ge", "Ge", "Ge", "Ge", "Ge", "Ge", "Ge", "Ge", "Ge"], "positions_A": [[7.99, 11.284, 0.945], [7.99, 1.428, 2.835], [1.998, 2.809, 2.835], [1.998, 4.253, 0.945], [7.99, 11.284, 4.724], [7.99, 1.428, 6.614], [1.998, 2.809, 6.614], [1.998, 4.253, 4.724], [7.99, 11.284, 8.504], [7.99, 1.428, 10.394], [1.998, 2.809, 10.394], [1.998, 4.253, 8.504], [7.99, 11.284, 12.284], [7.99, 1.428, 14.173], [1.998, 2.809, 14.173], [1.998, 4.253, 12.284], [7.99, 5.634, 0.945], [7.99, 7.078, 2.835], [1.998, 8.459, 2.835], [1.998, 9.903, 0.945], [7.99, 5.634, 4.724], [7.99, 7.078, 6.614], [1.998, 8.459, 6.614], [1.998, 9.903, 4.724], [7.99, 5.634, 8.504], [7.99, 7.078, 10.394], [1.998, 8.459, 10.394], [1.998, 9.903, 8.504], [7.99, 5.634, 12.284], [7.99, 7.078, 14.173], [1.998, 8.459, 14.173], [1.998, 9.903, 12.284], [3.995, 11.284, 0.945], [3.995, 1.428, 2.835], [5.993, 2.809, 2.835], [5.993, 4.253, 0.945], [3.995, 11.284, 4.724], [3.995, 1.428, 6.614], [5.993, 2.809, 6.614], [5.993, 4.253, 4.724], [3.995, 11.284, 8.504], [3.995, 1.428, 10.394], [5.993, 2.809, 10.394], [5.993, 4.253, 8.504], [3.995, 11.284, 12.284], [3.995, 1.428, 14.173], [5.993, 2.809, 14.173], [5.993, 4.253, 12.284], [3.995, 5.634, 0.945], [3.995, 7.078, 2.835], [5.993, 8.459, 2.835], [5.993, 9.903, 0.945], [3.995, 5.634, 4.724], [3.995, 7.078, 6.614], [5.993, 8.459, 6.614], [5.993, 9.903, 4.724], [3.995, 5.634, 8.504], [3.995, 7.078, 10.394], [5.993, 8.459, 10.394], [5.993, 9.903, 8.504], [3.995, 5.634, 12.284], [3.995, 7.078, 14.173], [5.993, 8.459, 14.173], [5.993, 9.903, 12.284], [7.99, 11.299, 16.115], [0.0, 1.39, 18.083], [1.993, 2.818, 18.106], [1.998, 4.238, 16.115], [0.0, 11.299, 20.104], [0.0, 1.39, 22.126], [1.993, 2.818, 22.103], [1.993, 4.231, 20.104], [0.0, 5.649, 16.115], [0.0, 7.063, 18.11], [1.993, 8.481, 18.106], [1.971, 9.91, 16.115], [0.0, 5.649, 20.104], [0.0, 7.063, 22.099], [1.993, 8.481, 22.103], [1.997, 9.888, 20.104], [3.995, 11.3, 16.115], [3.995, 1.414, 18.109], [5.997, 2.818, 18.106], [5.993, 4.238, 16.115], [3.995, 11.3, 20.104], [3.995, 1.414, 22.099], [5.997, 2.818, 22.103], [5.998, 4.231, 20.104], [3.995, 5.65, 16.115], [3.995, 7.07, 18.106], [5.997, 8.481, 18.106], [6.02, 9.91, 16.115], [3.995, 5.649, 20.104], [3.995, 7.07, 22.103], [5.997, 8.481, 22.103], [5.993, 9.888, 20.104], [7.99, 11.299, 24.093], [0.0, 1.39, 26.061], [1.993, 2.818, 26.084], [1.998, 4.238, 24.093], [0.0, 11.299, 28.082], [0.0, 1.39, 30.104], [1.993, 2.818, 30.081], [1.993, 4.231, 28.082], [0.0, 5.649, 24.093], [0.0, 7.063, 26.088], [1.993, 8.481, 26.084], [1.971, 9.91, 24.093], [0.0, 5.649, 28.082], [0.0, 7.063, 30.077], [1.993, 8.481, 30.081], [1.997, 9.888, 28.082], [3.995, 11.3, 24.093], [3.995, 1.414, 26.087], [5.997, 2.818, 26.084], [5.993, 4.238, 24.093], [3.995, 11.3, 28.082], [3.995, 1.414, 30.077], [5.997, 2.818, 30.081], [5.998, 4.231, 28.082], [3.995, 5.65, 24.093], [3.995, 7.07, 26.084], [5.997, 8.481, 26.084], [6.02, 9.91, 24.093], [3.995, 5.649, 28.082], [3.995, 7.07, 30.081], [5.997, 8.481, 30.081], [5.993, 9.888, 28.082]]}, "superlattice_after_relaxing": {"cell_A": [[7.99, 0.0, 0.0], [0.0, 11.3, 0.0], [0.0, 0.0, 31.074]], "symbols": ["Si", "Si", "Si", "Si", "Si", "Si", "Si", "Si", "Si", "Si", "Si", "Si", "Si", "Si", "Si", "Si", "Si", "Si", "Si", "Si", "Si", "Si", "Si", "Si", "Si", "Si", "Si", "Si", "Si", "Si", "Si", "Si", "Si", "Si", "Si", "Si", "Si", "Si", "Si", "Si", "Si", "Si", "Si", "Si", "Si", "Si", "Si", "Si", "Si", "Si", "Si", "Si", "Si", "Si", "Si", "Si", "Si", "Si", "Si", "Si", "Si", "Si", "Si", "Si", "Si", "Ge", "Ge", "Ge", "Ge", "Ge", "Ge", "Ge", "Ge", "Ge", "Ge", "Ge", "Ge", "Ge", "Ge", "Ge", "Ge", "Ge", "Ge", "Ge", "Ge", "Ge", "Ge", "Ge", "Ge", "Ge", "Ge", "Ge", "Ge", "Ge", "Ge", "Ge", "Si", "Ge", "Ge", "Ge", "Ge", "Ge", "Ge", "Ge", "Ge", "Ge", "Ge", "Ge", "Ge", "Ge", "Ge", "Ge", "Ge", "Ge", "Ge", "Ge", "Ge", "Ge", "Ge", "Ge", "Ge", "Ge", "Ge", "Ge", "Ge", "Ge", "Ge", "Ge"], "positions_A": [[7.99, 11.268, 0.977], [7.99, 1.432, 2.845], [1.998, 2.803, 2.847], [1.997, 4.268, 0.983], [7.99, 11.283, 4.731], [7.99, 1.427, 6.62], [1.997, 2.808, 6.618], [1.997, 4.253, 4.731], [7.99, 11.283, 8.51], [7.99, 1.43, 10.399], [1.998, 2.809, 10.393], [1.997, 4.253, 8.505], [7.99, 11.278, 12.283], [7.99, 1.422, 14.17], [1.994, 2.787, 14.143], [1.996, 4.255, 12.279], [7.99, 5.618, 0.984], [7.99, 7.083, 2.848], [1.997, 8.454, 2.847], [1.998, 9.918, 0.982], [7.99, 5.633, 4.731], [7.99, 7.078, 6.618], [1.997, 8.458, 6.618], [1.998, 9.903, 4.731], [7.99, 5.633, 8.504], [7.99, 7.077, 10.391], [1.998, 8.456, 10.392], [1.998, 9.902, 8.506], [7.99, 5.629, 12.275], [7.99, 7.097, 14.136], [1.993, 8.452, 14.142], [1.998, 9.908, 12.273], [3.995, 11.268, 0.983], [3.995, 1.432, 2.848], [5.993, 2.803, 2.847], [5.993, 4.268, 0.983], [3.995, 11.283, 4.731], [3.995, 1.428, 6.618], [5.993, 2.808, 6.618], [5.993, 4.253, 4.731], [3.995, 11.283, 8.505], [3.995, 1.429, 10.391], [5.992, 2.809, 10.393], [5.993, 4.253, 8.505], [3.995, 11.279, 12.274], [3.995, 1.445, 14.138], [5.996, 2.787, 14.143], [5.995, 4.255, 12.279], [3.995, 5.617, 0.982], [3.995, 7.082, 2.847], [5.993, 8.454, 2.847], [5.992, 9.918, 0.982], [3.995, 5.633, 4.731], [3.995, 7.078, 6.618], [5.993, 8.458, 6.618], [5.993, 9.903, 4.731], [3.995, 5.632, 8.505], [3.995, 7.075, 10.394], [5.992, 8.456, 10.392], [5.993, 9.902, 8.506], [3.995, 5.63, 12.283], [3.995, 7.105, 14.145], [5.998, 8.452, 14.142], [5.993, 9.908, 12.273], [7.99, 11.316, 16.081], [0.0, 1.386, 18.067], [1.992, 2.824, 18.089], [1.998, 4.224, 16.076], [0.0, 11.302, 20.095], [0.0, 1.389, 22.12], [1.993, 2.82, 22.099], [1.993, 4.23, 20.095], [0.0, 5.666, 16.075], [0.0, 7.058, 18.092], [1.993, 8.488, 18.088], [1.969, 9.898, 16.076], [0.0, 5.652, 20.095], [0.0, 7.063, 22.095], [1.993, 8.483, 22.098], [1.997, 9.887, 20.094], [3.995, 11.316, 16.076], [3.995, 1.41, 18.092], [5.998, 2.824, 18.089], [5.993, 4.224, 16.076], [3.995, 11.302, 20.095], [3.995, 1.413, 22.095], [5.998, 2.82, 22.099], [5.997, 4.23, 20.095], [3.995, 5.667, 16.077], [3.995, 7.066, 18.089], [5.998, 8.488, 18.088], [6.022, 9.898, 16.076], [3.995, 5.652, 20.095], [3.995, 7.07, 22.098], [5.997, 8.483, 22.098], [5.994, 9.887, 20.094], [7.99, 11.301, 24.088], [-0.0, 1.386, 26.057], [1.992, 2.818, 26.087], [1.998, 4.237, 24.094], [-0.0, 11.305, 28.086], [-0.0, 1.398, 30.108], [1.998, 2.841, 30.114], [1.995, 4.228, 28.091], [0.0, 5.652, 24.095], [-0.0, 7.063, 26.094], [1.992, 8.486, 26.088], [1.969, 9.911, 24.093], [-0.0, 5.655, 28.096], [-0.0, 7.045, 30.116], [1.998, 8.488, 30.115], [1.997, 9.882, 28.097], [3.995, 11.301, 24.094], [3.995, 1.411, 26.093], [5.999, 2.818, 26.087], [5.992, 4.237, 24.094], [3.995, 11.305, 28.097], [3.995, 1.397, 30.116], [5.992, 2.841, 30.114], [5.995, 4.228, 28.091], [3.995, 5.653, 24.093], [3.995, 7.073, 26.086], [5.998, 8.486, 26.088], [6.021, 9.911, 24.093], [3.995, 5.654, 28.086], [3.995, 7.043, 30.111], [5.992, 8.488, 30.115], [5.993, 9.882, 28.097]]}, "run_times": ["r²SCAN+rVV10 relaxation of a strained layer in VASP, 2 runs (4 to 32 atoms): 96 to 2,300 s each on 16 vCPUs (AMD EPYC).", "r²SCAN and HSE06 levels of a strained layer in VASP, 2 runs (4 to 32 atoms): 27 to 3,986 s each on 16 vCPUs (AMD EPYC, Intel Xeon).", "r²SCAN levels of a strained layer, without and with spin–orbit coupling, in VASP, 2 runs (4 to 32 atoms): 29 to 894 s each on 16 vCPUs (AMD EPYC, Intel Xeon).", "r²SCAN relaxation of the superlattice in VASP (128 atoms): 1,484 s on 60 vCPUs (Intel Xeon)."]}